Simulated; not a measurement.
{"step": "cyclo[C(CF3)CHC(CF3)OSiHO]* → cyclo[C(CF3)CHC(CF3)OSiO]* + H*", "face": "Ir(111)", "about": "Part of a network of reactions for the thermal atomic layer deposition of Ir on itself. The slab was cut from the crystal at rev-vdW-DF2's lattice (a = 3.859 Å), and is 11.1 Å thick, with its lowest 67% of atoms held. In rev-vdW-DF2's tests of this slab with Cl, CO and an adatom, a finer k-mesh than the energies' moved an energy of adsorption by up to 0.02 eV (1.0%), a wider cell (where the site was the same) by 0.05 eV (2.3%), and more held layers by 0.06 eV (2.9%), where the percentages are of those energies' mean size.", "method": "Plane-wave PAW DFT in our DFT code. rev-vdW-DF2 made the structures and vibrations, from starts that learned potentials proposed, and r²SCAN+rVV10, optB88-vdW and RPBE are single points on those structures. optB88-vdW is close kin to rev-vdW-DF2, so their agreement shows little, and RPBE has no dispersion, so it binds large fragments too weakly. A star marks what is adsorbed. Each fragment is alone in its cell on a clean face, where a film that grows is crowded and rough. Energies are electronic, with no zero-point energy unless they say so. The slab is Ir150, with its lowest 100 atoms held, in a cell of 1.61 nm² by 30 Å, with a dipole correction. Its k-mesh is 2×2 shifted for structures and 3×3 shifted for energies, which are extrapolated from a Gaussian smearing of 0.2 eV. Each energy had a search for lower electronic states. rev-vdW-DF2's also tested for a magnet, and the other methods have spin only where it found one. Wavenumbers are with the slab held still, so by the reduced mass the stretch of a bond to one of its atoms is too low, by up to about half where that atom is much the lighter. Reactants and products are each at their lowest found, and apart, from runs that aren't among those timed here. Atoms count as bonded within 1.22 times the sum of their covalent radii plus 0.1 Å, and hollows of different stacking aren't told apart.", "search": "The learned potential PET-MAD began 18 scans and 40 guesses with the bonds half made, and refined the lowest, which it also tried at 24 other places. Another learned potential climbed from 32 copies of the lowest tops. DFT tried 3 of the lowest paths, and a lower one may exist. Moves between sites and conformers are taken to be faster than the step. One calculator jumped between all these structures, which is the likely cause of any warning on its trajectory's energy.", "known_errors": ["Against 15 barriers of small molecules on Ru, Rh, Ir and NiAl, derived from measurements (three are those of functionals that match molecular beams, one of them RPBE), the mean absolute error was 0.41 eV (46% of the mean size) in rev-vdW-DF2, 0.50 (55%) in r²SCAN+rVV10, 0.35 (39%) in optB88-vdW and 0.16 (18%) in RPBE. On average rev-vdW-DF2 put the 7 from the gas 0.56 eV (77%) too low, the 5 splittings on the surface 0.29 eV (31%) too low and the 3 recombinations 0.28 eV (22%) too high. In rev-vdW-DF2, 29 differences between them of over 0.2 eV (0.87 on average) were 58% off, and 86% had the right sign. So rev-vdW-DF2 missed our pass mark (0.2 eV and 25%, with differences under 50% off and 85% right in sign). RPBE met it. Trends between faces are barely tested. No measured case had a halogen, a precursor or a large ligand, or was on Mo or a silicide.", "A random 162 steps were searched again on PET-MAD alone, about three times as hard and from another seed. In rev-vdW-DF2 its top was over 0.1 eV lower (about 14% of a typical barrier) in 24, and that much higher in 11. Only 10 of the lower ones were converged saddles that lead to the products, and those were at most 0.5 eV lower.", "As a test of the program alone, VASP made r²SCAN+rVV10 single points on the same structures for 1099 steps of smaller fragments without spin. Its barriers differed from our DFT code's by a mean 0.004 eV (0.6% of their mean size), and by at most 0.03."], "outcome": "The top is a saddle that was converged on DFT's forces, with a negative curvature along its mode. DFT relaxations from its two sides gave the structures before and after it. Those could stop at 0.05 eV/Å, so either may be a shelf and no true minimum. The saddle's mode hardly changes the reacting Si–H distance, so it's mainly another motion, such as a turn, a slide or an approach to the slab.", "top_above_the_reactants_eV": {"rev-vdW-DF2": 0.76, "r²SCAN+rVV10": 0.84, "optB88-vdW": 0.75, "RPBE": 0.51, "range": "0.33 eV, 46% of their mean size (0.09 eV without RPBE)"}, "reaction_energy_eV": {"rev-vdW-DF2": 0.21, "r²SCAN+rVV10": 0.21, "optB88-vdW": 0.25, "RPBE": -0.06, "range": "0.31 eV, 170% of their mean size (0.04 eV without RPBE)", "signs": "differ, but only by RPBE's"}, "rates": {"about": "By transition-state theory, at kT/h over the highest in free energy of the top and the two sides, with no tunnelling, diffusion or count of equivalent paths. Where two fragments meet, a constant is per site, and is to be multiplied by both coverages. The adsorbate's atoms vibrate harmonically on a rigid slab, with imaginary modes and those under 50 cm⁻¹ raised to that, which understates the entropy of what is loosely bound.", "°C": [200, 300, 400], "forward": {"rev-vdW-DF2_zero_point_change_to_the_top_eV": -0.05, "rev-vdW-DF2_prefactor_over_the_top_at_300_°C_per_s": "1.3e+13", "log10_rate_constant_per_s": {"rev-vdW-DF2": [5.4, 6.8, 7.8], "r²SCAN+rVV10": [4.6, 6.1, 7.2], "optB88-vdW": [5.5, 6.9, 7.9], "RPBE": [8.2, 9.1, 9.7], "range": [3.6, 3.0, 2.5], "range_without_RPBE": [0.9, 0.8, 0.7]}}, "backward": {"rev-vdW-DF2_zero_point_change_to_the_top_eV": 0.0, "rev-vdW-DF2_prefactor_over_the_top_at_300_°C_per_s": "3.1e+12", "log10_rate_constant_per_s": {"rev-vdW-DF2": [6.6, 7.6, 8.4], "r²SCAN+rVV10": [5.8, 7.0, 7.8], "optB88-vdW": [7.1, 8.1, 8.7], "RPBE": [6.5, 7.5, 8.3], "range": [1.3, 1.1, 0.9], "range_without_RPBE": [1.3, 1.1, 0.9]}}}, "in_rev-vdW-DF2": {"apart": {"cyclo[C(CF3)CHC(CF3)OSiHO]*": "C to 1 Ir (×3); Si to 1 Ir", "cyclo[C(CF3)CHC(CF3)OSiO]*": "C to 1 Ir; O to 1 Ir; Si to 3 Ir", "H*": "H to 1 Ir"}, "along_the_path": {"before": {"eV_against_the_top_on_the_structures_mesh": -0.75, "parting_Si14–H15_Å": 1.48, "bonded": "C to 1 Ir (×3); Si to 1 Ir"}, "top": {"eV_against_the_top_on_the_structures_mesh": 0.0, "parting_Si14–H15_Å": 1.53, "bonded": "C to 1 Ir; Si to 3 Ir"}, "after": {"eV_against_the_top_on_the_structures_mesh": -0.44, "parting_Si14–H15_Å": 2.5, "bonded": "C to 1 Ir; Si to 3 Ir; H to 1 Ir; O to 1 Ir"}}, "at_the_top": {"bonds_to_the_slab_Å": {"C5–Ir(s)": [2.15], "Si14–Ir(s)": [2.3, 2.71, 2.91]}, "own_bonds_Å": {"F1–C2": 1.35, "C2–F3": 1.36, "C2–F4": 1.35, "C2–C5": 1.54, "C5–C6": 1.5, "C6–C8": 1.35, "C8–C9": 1.51, "C9–F10": 1.35, "C9–F11": 1.35, "C9–F12": 1.36, "C8–O13": 1.36, "O13–Si14": 1.69, "Si14–H15": 1.53, "C5–O16": 1.46, "Si14–O16": 1.73}, "bader_charge_e": 0.24, "bader_charges_e": {"F1": -0.64, "C2": 1.74, "F3": -0.63, "F4": -0.62, "C5": 0.34, "C6": -0.02, "C8": 0.57, "C9": 1.76, "F10": -0.63, "F11": -0.61, "F12": -0.63, "O13": -1.31, "Si14": 2.6, "O16": -1.2}, "work_function_eV": {"clean": 5.75, "with_it": 5.85}, "d_band_centre_of_the_bonded_atoms_when_clean_eV": -2.13, "largest_move_of_a_slab_atom_Å": 0.17, "wavenumbers_cm-1": "94i 31 43 48 71 82 102 116 129 165 189 217 249 268 288 317 361 363 391 414 491 505 530 543 559 606 653 666 672 718 735 760 773 812 853 931 1016 1064 1079 1094 1102 1124 1172 1246 1310 1588 1933 3118", "structure_Å": "F1 0.00 0.00 3.05; C2 -0.24 1.33 3.08; F3 -1.52 1.54 2.68; F4 -0.19 1.72 4.38; C5 0.79 2.12 2.25; C6 2.13 1.92 2.88; H7 2.44 0.88 3.02; C8 2.91 2.90 3.39; C9 4.23 2.63 4.08; F10 4.52 1.32 4.10; F11 4.20 3.08 5.36; F12 5.24 3.28 3.45; O13 2.63 4.23 3.30; Si14 1.59 4.63 2.04; H15 1.03 6.01 2.35; O16 0.31 3.50 2.31; Ir(s) 0.97 1.61 0.16; Ir(s) -0.42 3.96 0.03; Ir(s) 2.41 3.99 -0.02; Ir(s) 0.98 6.38 0.06"}}, "notes": ["Whatever has over nine atoms other than H is in a wider cell than the rest. Each energy is taken against its own cell's clean slab."], "run_times": ["a search for a fragment's poses with the learned potential PET-MAD (166 atoms): 1,426 s on 16 vCPUs (Intel Xeon).", "a search for a step's saddles with the learned potential PET-MAD (166 atoms): 3,045 s on 16 vCPUs (Intel Xeon).", "rev-vdW-DF2 search for a saddle and its ends in our DFT code, with the learned potential PET-MAD choosing the steps, 2 runs (166 atoms): 3,211 to 3,230 s each on 16 vCPUs (Intel Xeon).", "rev-vdW-DF2 relaxation of a slab in our DFT code (150 atoms): 177 s on 16 vCPUs (AMD EPYC).", "a run of our DFT code that needed more memory, 2 runs (150 to 166 atoms): 260 to 494 s each on 16 vCPUs (AMD EPYC, Intel Xeon).", "rev-vdW-DF2 single point on a slab in our DFT code, with a search for lower electronic states, 2 runs (150 to 166 atoms): 962 to 3,856 s each on 32 vCPUs (AMD EPYC, Intel Xeon).", "r²SCAN+rVV10 single point on a slab in our DFT code, with a search for lower electronic states, 2 runs (150 to 166 atoms): 475 to 852 s each on 16 vCPUs (AMD EPYC).", "optB88-vdW single point on a slab in our DFT code, with a search for lower electronic states, 2 runs (150 to 166 atoms): 189 to 498 s each on 16 vCPUs (AMD EPYC, Intel Xeon).", "RPBE single point on a slab in our DFT code, with a search for lower electronic states, 2 runs (150 to 166 atoms): 123 to 394 s each on 16 vCPUs (AMD EPYC, Intel Xeon).", "rev-vdW-DF2 single point on a slab in our DFT code, with a search for lower electronic states (150 atoms): 111 s on 16 vCPUs (AMD EPYC).", "searches for saddles and their ends with a learned potential, and not DFT (166 atoms): 29 s on one shared H100.", "rev-vdW-DF2 force constants of an adsorbate by finite differences in our DFT code, 3 runs (166 atoms): 3,614 to 5,810 s each on 16 vCPUs (Intel Xeon)."]}